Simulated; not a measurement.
{"formula": "Cr2Pd4Pt3", "space_group": "C2/m", "property": "magnetic ground state among collinear orders", "method": {"name": "r²SCAN", "program": "dft", "known_error": "On metals of V to Ni other than oxides and halides in our tests, it told rightly whether a magnet has a net moment or is an antiferromagnet in 82 of 96, made strong magnets' net moments 14% too large on average, and gave moments to 13 of 22 that have no magnetic order. Its competing phases and elements may have used any of our builds. Put on one zero, their energies agreed within 0.13 meV per atom in nine of ten, but about one magnetic run in fifty ended in another state."}, "notes": ["The moments are spins alone, and a site's is that within a sphere whose radius is about 0.4 of its atom's shortest bond.", "A label such as Pt1 counts that element's sites, in the structure's order.", "The values with spin–orbit coupling rest on a further run, with no atom moved and the spins started along c. All the others leave it out.", "r²SCAN puts the magnetic metals Cr, Fe and Co too low in energy beside many of their compounds, so one that has been made can seem unstable, most of all where that element is among its competing phases.", "Plain r²SCAN's moments in the antiferromagnetic metals that we tested were about right where the measured ones are large, but 1 to 2 μB too high where those are about 2 μB or less. Plain r²SCAN also gives moments, small or large, to many metals that have no magnetic order."], "caution": "Some of these results are doubtful; see the notes after them.", "structure": {"cell": {"a": 8.753, "b": 3.903, "c": 8.236, "beta": 108.85}, "sites": [["Cr", "4i", 0.3339, 0, 0.7763], ["Pd", "4i", 0.0036, 0, 0.669], ["Pd", "4i", 0.3329, 0, 0.1082], ["Pt", "2a", 0, 0, 0], ["Pt", "4i", 0.3308, 0, 0.4445]], "relaxed_in": "r²SCAN", "starting_structure": "a calculated one from the Alexandria database"}, "values": {"magnetic_order": "antiferromagnetic", "kind_of_order_is_decided_in_this_method": true, "net_moment_μB_per_formula_unit": 0.0, "site_moments_μB": {"Cr": [3.2, -3.2], "Pt1": [0.04, -0.04]}, "with_spin_orbit": {"sizes_of_spin_moments_μB": {"Cr": 3.2}}, "without_it_on_the_same_k_points": {"sizes_of_spin_moments_μB": {"Cr": 3.2}}, "list_of_orders": [{"order": "the ground state's order (spins opposed in none of the Cr–Cr pairs at 3.87 Å, all at 4.73 Å, all at 4.79 Å and none at 6.12 Å)", "energy_meV_per_magnetic_atom": -125}, {"order": "spins opposed in all of the Cr–Cr pairs at 3.87 Å, half at 4.73 Å, half at 4.79 Å and none at 6.12 Å", "energy_meV_per_magnetic_atom": -103}, {"order": "spins opposed in none of the Cr–Cr pairs at 3.87 Å, none at 4.73 Å, all at 4.79 Å and all at 6.12 Å", "energy_meV_per_magnetic_atom": -93}, {"order": "spins opposed in all of the Cr–Cr pairs at 3.87 Å, half at 4.73 Å, half at 4.79 Å and all at 6.12 Å", "energy_meV_per_magnetic_atom": -87}, {"order": "parallel spins", "energy_meV_per_magnetic_atom": 0}]}, "ground_state": {"method": "r²SCAN", "program": "dft", "energy_above_hull_meV_per_atom": 49}, "notes_on_the_results": {"notes": ["By their coarse meshes of k-points, the list's energies can be several meV off.", "Spins are parallel out to 3.90 Å, and opposed in all of the Cr–Cr pairs at 4.73 Å and in all at 4.79 Å. The spins form alternating (010) layers, 2.0 Å apart.", "This is the lowest state found from 12 collinear starts. The list's distances and energies, per Cr, are from rougher runs with fewer k-points, on the structure relaxed from parallel spins. With the two compared states relaxed and with the full k-points, this state lies 130 meV per Cr below parallel spins. The list leaves out further states, from −82 up."]}}